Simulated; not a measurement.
{"formula": "CaMgP2O7", "space_group": "P-1", "property": "Seebeck coefficient against doping and temperature", "of": {"carriers": "holes"}, "method": {"name": "Boltzmann equation at a constant relaxation time, on HSE06's bands with spin–orbit coupling, as our own script fitted them to its levels and r²SCAN's", "program": "The DFT code and BoltzTraP2 26.3.1", "known_error": "In our only tests with gaps over 1 eV in r²SCAN, on three oxides and TiCoSb, whose gaps reach 2.2 eV, it fell short of all 14 measured coefficients, typically by a third."}, "notes": ["BoltzTraP2 interpolated the bands from 183 k-points that symmetry leaves distinct, and misses further points near the edges by about 1 meV.", "Each mass is that of one parabolic band with as many holes and the same conductivity or Seebeck coefficient.", "The values without an axis are for grains of all orientations side by side. In so low a symmetry the axes are the conductivity's principal ones, which are found anew at each doping and temperature.", "While one sign of carrier conducts, the coefficient depends on how the relaxation time changes with energy, and not on its length. The second set of values has scattering in proportion to the density of states, which in doped crystals missed measurements by more, nearly always falling short, and sometimes had the wrong sign.", "The highest power factor is sought among the dopings of 10¹⁷ to 10²¹ per cm³ that give the coefficient the carriers' own sign, and leave the Fermi level within 0.5 eV of the gap.", "Doping only moves the Fermi level in the static crystal's bands, which is crude at 10²¹ per cm³. Phonon drag and polarons are left out, and whether the crystal can be so doped or so heated isn't calculated.", "The remaining notes are on the crystal's structure and ground state.", "The gap in r²SCAN is typically 20 to 30% too narrow, by our tests."], "caution": "Some of these results are doubtful; see the notes after them.", "structure": {"cell": {"a": 6.437, "b": 6.531, "c": 6.622, "alpha": 66.14, "beta": 87.03, "gamma": 82.52}, "sites": [["Ca", "2i", 0.14, 0.2313, 0.3203], ["Mg", "2i", 0.3512, 0.4017, 0.7251], ["P", "2i", 0.142, 0.7307, 0.2493], ["P", "2i", 0.3709, 0.8615, 0.8276], ["O", "2i", 0.029, 0.3949, 0.7828], ["O", "2i", 0.066, 0.8838, 0.3631], ["O", "2i", 0.2195, 0.8947, 0.0169], ["O", "2i", 0.2716, 0.7066, 0.7534], ["O", "2i", 0.3283, 0.5542, 0.3646], ["O", "2i", 0.3743, 0.1023, 0.6575], ["O", "2i", 0.4158, 0.244, 0.063]], "relaxed_in": "r²SCAN", "starting_structure": "a guess, made by putting other elements into another crystal's structure, and relaxing or resizing it with learned potentials"}, "values": {"net_doping_per_cm3": [1e+18, 1e+19, 1e+20, 1e+21], "seebeck_coefficient_microvolt_per_K": {"300 K": [752, 554, 355, 154], "600 K": [775, 576, 377, 172], "900 K": [789, 591, 392, 188]}, "seebeck_coefficient_with_scattering_by_density_of_states_microvolt_per_K": {"300 K": [722, 524, 327, 141], "600 K": [776, 578, 379, 179], "900 K": [798, 599, 400, 199]}, "seebeck_coefficient_by_axis_microvolt_per_K": {"best conducting": {"300 K": [750, 552, 353, 150], "600 K": [772, 574, 375, 169], "900 K": [788, 589, 390, 187]}, "second": {"300 K": [759, 561, 363, 165], "600 K": [783, 584, 385, 180], "900 K": [793, 595, 396, 192]}, "third": {"300 K": [752, 553, 355, 158], "600 K": [777, 579, 380, 174], "900 K": [789, 591, 392, 187]}}, "conductivity_over_relaxation_time_1e18_per_ohm_m_s": {"300 K": [0.0032, 0.032, 0.31, 2.8], "600 K": [0.0019, 0.019, 0.19, 1.7], "900 K": [0.0014, 0.014, 0.14, 1.2]}, "conductivity_over_relaxation_time_by_axis_1e18_per_ohm_m_s": {"best conducting": {"300 K": [0.0067, 0.067, 0.66, 5.8], "600 K": [0.004, 0.04, 0.39, 3.5], "900 K": [0.0028, 0.028, 0.28, 2.5]}, "second": {"300 K": [0.0018, 0.018, 0.18, 1.6], "600 K": [0.0012, 0.012, 0.12, 1.1], "900 K": [0.00089, 0.0089, 0.088, 0.81]}, "third": {"300 K": [0.001, 0.01, 0.099, 0.86], "600 K": [0.00062, 0.0062, 0.061, 0.55], "900 K": [0.00045, 0.0045, 0.045, 0.4]}}, "fermi_level_below_the_valence_band_top_eV": {"300 K": [-0.18, -0.12, -0.06, 0.01], "600 K": [-0.4, -0.28, -0.16, -0.03], "900 K": [-0.63, -0.45, -0.27, -0.08]}, "conductivity_mass_in_electron_masses": {"300 K": [8.9, 8.9, 9.0, 10], "600 K": [15, 15, 15, 16], "900 K": [20, 20, 20, 23]}, "seebeck_mass_in_electron_masses": {"300 K": [7.4, 7.4, 7.3, 6.3], "600 K": [4.4, 4.4, 4.4, 3.7], "900 K": [3.3, 3.3, 3.3, 2.9]}, "highest_power_factor_over_relaxation_time_1e10_W_per_m_K2_s": {"300 K": 7.0, "600 K": 5.2, "900 K": 4.4}, "doping_at_that_power_factor_per_cm3": {"300 K": 7e+20, "600 K": 7e+20, "900 K": 9e+20}, "seebeck_coefficient_at_that_power_factor_microvolt_per_K": {"300 K": 192, "600 K": 200, "900 K": 202}, "gap_of_these_bands_eV": 7.22}, "ground_state": {"method": "r²SCAN", "program": "dft", "energy_above_hull_meV_per_atom": 0, "magnetic_order": "none"}, "notes_on_the_results": {"notes": ["The holes are so heavy that they may hop rather than move in bands, which the calculation assumes.", "The bands are r²SCAN's, corrected by a fit to HSE06's own levels at 40 k-points. Near the edges the fit misses a point that is left out of it by about 1 meV, on average.", "The bands have a gap of 7.22 eV, against a gap of 6.10 eV in r²SCAN with spin–orbit coupling.", "Within 0.3 eV of their top, the valence bands have maxima at Γ (one valley) and at the zone-boundary point k = (0.5, 0.5, 0) (one valley, 0.01 eV lower). Here k is in the reciprocal axes of the conventional cell. Valleys with a barrier of under 15 meV between them count as one."]}, "run_times": {"this_property": ["r²SCAN+SOC single point with band energies, 4 runs (22 atoms, 48 k-points): from 19 s (bands at 10 k-points) to 68 s (bands at 92 k-points) on 16 vCPUs (AMD EPYC), summing to 2.8 min.", "Gaussian-process model of a hybrid's correction to the bands, 3 runs: 1 to 2 s each on 4 vCPUs (Intel Xeon), summing to 5 s.", "HSE06+SOC single point with band energies, 2 runs (22 atoms, 18 k-points, light settings): 98 s (bands at 12 k-points) and 1.8 min (bands at 18 k-points) on 16 vCPUs (AMD EPYC).", "BoltzTraP2, band interpolation and Boltzmann transport (22 atoms, 9 bands, 183 irreducible k-points): 6 s on 4 vCPUs (Intel Xeon).", "BoltzTraP2, band interpolation and search for valleys (22 atoms, 9 bands, 183 irreducible k-points): 4 s on 4 vCPUs (Intel Xeon).", "Together these used 1.7 vCPU-hours."]}}